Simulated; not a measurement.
{"subject": "Diffusion of Si along the Σ9 (114)[1-10] symmetric tilt boundary of Ir (fcc)", "series": ["Solutes and the host's own atoms diffusing along the Σ9 (114)[1-10] symmetric tilt boundary of Ir (fcc), in which the moving element changes", "Diffusion of Si along grain boundaries of Ir (fcc), in which the boundary changes", "Diffusion of Si along the Σ9 (114)[1-10] symmetric tilt boundary of metals, in which the host changes"], "method": "Plane-wave PAW r²SCAN, at a cutoff of 570 eV, with no spin–orbit coupling, zero-point energy, tunnelling or entropy. The periodic cell has 200 sites and one defect, 10.9 Å from its images. Its size is fixed, as are the atoms at its second boundary, 11.6 Å away. The perfect crystal's cell has 108 sites, and meshes that are about as dense. A learned potential proposed the defect's forms and the hops between them, some of several atoms at once, within about 4.5 Å of the boundary. An optimiser of ours then relaxed on r²SCAN's forces the forms that might be lowest, and the forms and saddles of the lowest routes, aiming at 0.03 eV/Å, on 4 k-points and with a Gaussian smearing of 0.25 eV. Those runs had no spin. It passed by those of the host's hops that the potential, corrected by the case's DFT results, put about 0.3 eV or more under their route's top. Hops in which atoms pass from site to site in a ring round the cell were left out. Each relaxed hop was traced from end to end, in steps that move no atom by more than about 1 Å, so a short one may have no points but its ends and its top. No frequencies were calculated. Each energy is a single point on 21 k-points, with a search for lower electronic states, extrapolated from a smearing of 0.15 eV. There the program solves a few k-points and interpolates to the rest, and the search's trials take a coarser mesh. The other methods are such single points on r²SCAN's deciding structures, on 21 k-points, scaled to their own volume of Ir: PBEsol (330 eV, lengths × 0.9959) and RPBE (330 eV, lengths × 1.011). Lengths, charges and moments are r²SCAN's. A route is a chain of hops that carries Si on without end, at least partly along the named direction, and its migration barrier is its highest point over that defect's lowest form. A guest and its vacancy or extra atom travel together, within about half the cell's width, so routes on which they part are left out. Each activation energy counts from the lowest state in its own cell, so where the boundary binds the mover it can have a higher one than the crystal and still carry more. An activation energy adds the cost of forming that defect from the lowest state of Si in the same cell, with the host's atoms taken from or given to the perfect crystal.", "known_errors": "In random cases without a gap, a second search, twice as hard and on another potential, changed the easiest direction's value by 0.03 eV on average (2% of the mean value), and by over 0.1 eV in 4 of 32, and the other direction's by 0.02 eV on average (1% of the mean value), and by over 0.1 eV in 3 of 32. In tests, mostly of metals' grain boundaries, a new search in a cell of about twice the area changed the easiest direction's value by 0.15 eV on average (8% of the mean value), and by over 0.1 eV in 7 of 12, and the other direction's by 0.13 eV on average (6% of the mean value), and by over 0.1 eV in 3 of 11. One ordered boundary or interface at 0 K isn't a real one, which is more disordered and has many routes.", "lab_check": "This sort missed its lab check, of activation energies in metals. Differences between guests in one metal were off by 0.41 eV, or 148% of their measured size. Differences between metals' self-diffusion were off by 0.50 eV, or 54% of their measured size. Most guests' measurements are of the triple product, which includes segregation, and were compared with the route's top over the guest in the perfect crystal. The median of three of our higher-energy boundaries stood for a polycrystal. Each was taken in its easiest direction, though a real polycrystal needs the harder ones too.", "clean_boundary": {"method": "r²SCAN", "crystal": "fcc", "sigma": 9, "disorientation_deg": 38.94, "energy_J_m2": 1.63, "excess_volume_A": 0.31, "work_of_separation_J_m2": 4.76, "roomiest_hole_radius_A": 2.07, "roomiest_hole_radius_in_the_bulk_A": 1.92, "repeat_in_coincidence_cells": 1, "found_by": "A search of 18,417 trials on interatomic potentials, ranked by the learned PET-MAD, varied the grains' slide, the boundary's number of atoms and its repeat, at the crystal's composition. r²SCAN relaxed the lowest candidates, and this is the lowest of those that ended soundly, or the simplest that ties with it. Another form lies within 3% of its energy."}, "in_the_perfect_crystal": [{"defect": "Si on a site", "searched": {"PET-MAD": {"starts": 5, "forms": 1}, "r²SCAN": {"forms": 1}}, "forms": [{"form": "A", "Si": {"neighbours_A": {"Ir": [2.7, 2.7, 2.7, 2.7, 2.7, 2.7, 2.7, 2.7, 2.7, 2.7, 2.7, 2.7]}, "next_atom_beyond_those_A": 3.84, "Voronoi_volume_A3": 13.9, "from_the_nearest_Ir_site_A": 0.0, "Bader_charge_e": 1.0}, "over_the_lowest_form_eV": {"r²SCAN": 0.0}}], "lowest_form_over_the_lowest_state_of_Si_here_eV": {"r²SCAN": 0.0, "PBEsol": 0.0, "RPBE": 0.0}}, {"defect": "Si in place of Ir, with one Ir vacancy", "searched": {"PET-MAD": {"starts": 20, "forms": 4, "paths": 8}, "r²SCAN": {"forms": 3, "paths": 2}}, "forms": [{"form": "A", "Si": {"neighbours_A": {"Ir": [2.57, 2.57, 2.57, 2.58, 2.7, 2.7, 2.81, 2.81, 2.81, 2.81, 2.9]}, "next_atom_beyond_those_A": 3.66, "Voronoi_volume_A3": 15.2, "from_the_nearest_Ir_site_A": 0.22, "Bader_charge_e": 1.0}, "emptiest_Ir_site_before_it_was_emptied": {"neighbours_A": {"Ir": [2.72, 2.72, 2.72, 2.72, 2.72, 2.72, 2.72, 2.72, 2.72, 2.72, 2.72, 2.72]}, "next_atom_beyond_those_A": 3.84, "Voronoi_volume_A3": 14.2}, "nearest_atom_to_that_site_now_A": 2.5, "Si_to_that_A": 2.5, "over_the_lowest_form_eV": {"r²SCAN": 0.0}}, {"form": "B", "Si": {"neighbours_A": {"Ir": [2.63, 2.63, 2.64, 2.64, 2.64, 2.7, 2.7, 2.76, 2.76, 2.76, 2.76, 2.85]}, "next_atom_beyond_those_A": 3.75, "Voronoi_volume_A3": 14.0, "from_the_nearest_Ir_site_A": 0.13, "Bader_charge_e": 1.02}, "emptiest_Ir_site_before_it_was_emptied": {"neighbours_A": {"Ir": [2.72, 2.72, 2.72, 2.72, 2.72, 2.72, 2.72, 2.72, 2.72, 2.72, 2.72, 2.72]}, "next_atom_beyond_those_A": 3.84, "Voronoi_volume_A3": 14.2}, "nearest_atom_to_that_site_now_A": 2.67, "Si_to_that_A": 5.31, "over_the_lowest_form_eV": {"r²SCAN": 0.09}}], "lowest_form_over_the_lowest_state_of_Si_here_eV": {"r²SCAN": 1.51, "PBEsol": 1.73, "RPBE": 1.41}, "main_hops": [{"hop": 1, "between_forms": ["A", "A"], "atoms_that_move_A": [["Si", 2.29]], "Si_at_the_top": {"neighbours_A": {"Ir": [2.34, 2.35, 2.35, 2.35]}, "next_atom_beyond_those_A": 3.0, "Voronoi_volume_A3": 17.0, "Bader_charge_e": 1.72}, "top_over_its_two_ends_eV": {"r²SCAN": [0.1, 0.1]}, "top_over_the_lowest_form_eV": {"r²SCAN": 0.1}}, {"hop": 2, "between_forms": ["A", "A"], "atoms_that_move_A": [["Ir", 2.63]], "Ir_at_the_top": {"neighbours_A": {"Si": [2.27], "Ir": [2.48, 2.53, 2.69, 2.69, 2.79]}, "next_atom_beyond_those_A": 3.23, "Voronoi_volume_A3": 17.8, "Bader_charge_e": -0.45}, "top_over_its_two_ends_eV": {"r²SCAN": [1.7, 1.7]}, "top_over_the_lowest_form_eV": {"r²SCAN": 1.7}}], "lowest_route_in_any_direction": {"hops_in_a_repeat": 4, "repeat_A": 2.72, "highest_hop": 2, "migration_barrier_eV": {"r²SCAN": 1.7, "PBEsol": 1.87, "RPBE": 1.57}}}, {"defect": "Si as an interstitial, or on a site beside an interstitial Ir atom", "not_calculated": "The learned potential put this defect's forms, and any routes that it found, over 1 eV above another's."}], "at_the_boundary": [{"defect": "Si on a site", "searched": {"PET-MAD": {"starts": 35, "forms": 19}, "r²SCAN": {"forms": 3}}, "forms": [{"form": "A", "Si": {"height_A": 0.39, "neighbours_A": {"Ir": [2.43, 2.44, 2.51, 2.51, 2.57, 2.58, 2.83, 2.84]}, "next_atom_beyond_those_A": 3.25, "Voronoi_volume_A3": 14.6, "from_the_nearest_Ir_site_A": 0.36, "Bader_charge_e": 1.28}, "over_the_lowest_form_eV": {"r²SCAN": 0.0}}], "lowest_form_over_the_lowest_state_of_Si_here_eV": {"r²SCAN": 0.0, "PBEsol": 0.0, "RPBE": 0.0}}, {"defect": "Si in place of Ir, with one Ir vacancy", "searched": {"PET-MAD": {"starts": 292, "forms": 300, "paths": 858}, "r²SCAN": {"forms": 27, "paths": 20, "further_tops_looked_at": 19}}, "forms": [{"form": "A", "Si": {"height_A": 0.39, "neighbours_A": {"Ir": [2.43, 2.43, 2.46, 2.46, 2.56, 2.63]}, "next_atom_beyond_those_A": 2.98, "Voronoi_volume_A3": 15.3, "from_the_nearest_Ir_site_A": 0.41, "Bader_charge_e": 1.3}, "emptiest_Ir_site_before_it_was_emptied": {"height_A": 0.51, "neighbours_A": {"Ir": [2.61, 2.61, 2.61, 2.61, 2.69, 2.69, 2.72, 2.72, 2.87, 2.87, 2.93]}, "next_atom_beyond_those_A": 3.62, "Voronoi_volume_A3": 15.0}, "nearest_atom_to_that_site_now_A": 2.42, "Si_to_that_A": 2.61, "over_the_lowest_form_eV": {"r²SCAN": 0.0}}, {"form": "B", "Si": {"height_A": 0.38, "neighbours_A": {"Ir": [2.42, 2.43, 2.47, 2.49, 2.54, 2.63, 2.78, 2.96]}, "next_atom_beyond_those_A": 3.27, "Voronoi_volume_A3": 14.6, "from_the_nearest_Ir_site_A": 0.4, "Bader_charge_e": 1.33}, "emptiest_Ir_site_before_it_was_emptied": {"height_A": 2.72, "neighbours_A": {"Ir": [2.61, 2.61, 2.64, 2.65, 2.65, 2.66, 2.66, 2.66, 2.72, 2.72, 2.84]}, "next_atom_beyond_those_A": 3.71, "Voronoi_volume_A3": 14.2}, "nearest_atom_to_that_site_now_A": 2.4, "Si_to_that_A": 4.76, "over_the_lowest_form_eV": {"r²SCAN": 0.08}}, {"form": "C", "Si": {"height_A": 0.53, "neighbours_A": {"Ir": [2.45, 2.46, 2.48, 2.49, 2.53, 2.64, 2.65, 2.67, 2.77, 2.78]}, "next_atom_beyond_those_A": 3.63, "Voronoi_volume_A3": 13.6, "from_the_nearest_Ir_site_A": 0.37, "Bader_charge_e": 1.25}, "emptiest_Ir_site_before_it_was_emptied": {"height_A": 0.78, "neighbours_A": {"Ir": [2.65, 2.67, 2.67, 2.69, 2.69, 2.72, 2.72, 2.83, 2.83, 2.84, 3.0]}, "next_atom_beyond_those_A": 3.8, "Voronoi_volume_A3": 15.6}, "nearest_atom_to_that_site_now_A": 1.46, "Si_to_that_A": 3.0, "host_atoms_well_off_their_sites": 3, "over_the_lowest_form_eV": {"r²SCAN": 0.93}}, {"form": "D", "Si": {"height_A": 0.13, "neighbours_A": {"Ir": [2.33, 2.33, 2.35]}, "next_atom_beyond_those_A": 2.68, "Voronoi_volume_A3": 17.8, "from_the_nearest_Ir_site_A": 1.64, "Bader_charge_e": 1.68}, "emptiest_Ir_site_before_it_was_emptied": {"height_A": 0.88, "neighbours_A": {"Ir": [2.67, 2.67, 2.7, 2.7, 2.71, 2.71, 2.72, 2.72, 2.74, 2.74]}, "next_atom_beyond_those_A": 3.39, "Voronoi_volume_A3": 15.4}, "nearest_atom_to_that_site_now_A": 1.79, "Si_to_that_A": 1.79, "over_the_lowest_form_eV": {"r²SCAN": 1.07}}, {"form": "E", "Si": {"height_A": 1.54, "neighbours_A": {"Ir": [2.48, 2.53, 2.54, 2.61, 2.61, 2.71, 2.72, 3.07, 3.07, 3.17]}, "next_atom_beyond_those_A": 3.62, "Voronoi_volume_A3": 16.2, "from_the_nearest_Ir_site_A": 0.39, "Bader_charge_e": 0.98}, "emptiest_Ir_site_before_it_was_emptied": {"height_A": 0.46, "neighbours_A": {"Ir": [2.56, 2.61, 2.61, 2.65, 2.72, 2.72, 2.72, 2.72, 2.77, 2.77, 2.93]}, "next_atom_beyond_those_A": 3.66, "Voronoi_volume_A3": 14.6}, "nearest_atom_to_that_site_now_A": 2.51, "Si_to_that_A": 2.79, "over_the_lowest_form_eV": {"r²SCAN": 1.22}}, {"form": "F", "Si": {"height_A": 1.73, "neighbours_A": {"Ir": [2.43, 2.54, 2.59, 2.64, 2.66, 2.68, 2.78, 2.84, 2.86, 2.91]}, "next_atom_beyond_those_A": 3.71, "Voronoi_volume_A3": 15.6, "from_the_nearest_Ir_site_A": 0.1, "Bader_charge_e": 1.07}, "emptiest_Ir_site_before_it_was_emptied": {"height_A": 0.57, "neighbours_A": {"Ir": [2.72, 2.72, 2.72, 2.72, 2.74, 2.74, 2.76, 2.76, 2.76, 2.76, 2.89]}, "next_atom_beyond_those_A": 3.39, "Voronoi_volume_A3": 15.4}, "nearest_atom_to_that_site_now_A": 2.51, "Si_to_that_A": 2.66, "over_the_lowest_form_eV": {"r²SCAN": 1.23}}, {"form": "G", "Si": {"height_A": 0.8, "neighbours_A": {"Ir": [2.33, 2.45, 2.55, 2.59, 2.59, 2.61, 2.73, 2.74, 2.83, 2.95, 3.03]}, "next_atom_beyond_those_A": 3.48, "Voronoi_volume_A3": 13.5, "from_the_nearest_Ir_site_A": 0.31, "Bader_charge_e": 1.4}, "emptiest_Ir_site_before_it_was_emptied": {"height_A": 0.88, "neighbours_A": {"Ir": [2.67, 2.67, 2.7, 2.7, 2.71, 2.71, 2.72, 2.72, 2.74, 2.74]}, "next_atom_beyond_those_A": 3.39, "Voronoi_volume_A3": 15.4}, "nearest_atom_to_that_site_now_A": 1.7, "Si_to_that_A": 3.66, "host_atoms_well_off_their_sites": 1, "over_the_lowest_form_eV": {"r²SCAN": 2.11}}], "lowest_form_over_the_lowest_state_of_Si_here_eV": {"r²SCAN": 0.95, "PBEsol": 1.11, "RPBE": 0.89}, "main_hops": [{"hop": 1, "between_forms": ["A", "A"], "atoms_that_move_A": [["Si", 2.44]], "Si_at_the_top": {"height_A": 0.38, "neighbours_A": {"Ir": [2.2, 2.25, 2.27]}, "next_atom_beyond_those_A": 2.87, "Voronoi_volume_A3": 18.3, "Bader_charge_e": 1.97}, "top_over_its_two_ends_eV": {"r²SCAN": [0.67, 0.67]}, "top_over_the_lowest_form_eV": {"r²SCAN": 0.67}}, {"hop": 2, "between_forms": ["C", "A"], "atoms_that_move_A": [["Ir", 1.97], ["Ir", 1.45], ["Ir", 1.38]], "Ir_at_the_top": {"height_A": 0.22, "neighbours_A": {"Ir": [2.51, 2.59, 2.61, 2.68, 2.69, 2.84], "Si": [2.59]}, "next_atom_beyond_those_A": 3.22, "Voronoi_volume_A3": 17.5, "Bader_charge_e": -0.03}, "top_over_its_two_ends_eV": {"r²SCAN": [0.26, 1.19]}, "top_over_the_lowest_form_eV": {"r²SCAN": 1.19}}, {"hop": 3, "between_forms": ["one that isn't listed", "G"], "atoms_that_move_A": [["Ir", 1.64], ["Si", 1.19]], "Si_at_the_top": {"height_A": 0.66, "neighbours_A": {"Ir": [2.38, 2.54, 2.56, 2.59, 2.63, 2.65, 2.79, 2.82, 2.84, 2.86, 2.89]}, "next_atom_beyond_those_A": 3.49, "Voronoi_volume_A3": 13.9, "Bader_charge_e": 1.25}, "top_over_the_lowest_form_eV": {"r²SCAN": 2.15}}, {"hop": 4, "between_forms": ["G", "D"], "atoms_that_move_A": [["Si", 1.89], ["Ir", 1.42]], "Si_at_the_top": {"height_A": 0.82, "neighbours_A": {"Ir": [2.38, 2.5, 2.55, 2.57, 2.61, 2.65, 2.75, 2.8, 2.92, 2.98, 3.0]}, "next_atom_beyond_those_A": 3.35, "Voronoi_volume_A3": 14.0, "Bader_charge_e": 1.28}, "top_over_its_two_ends_eV": {"r²SCAN": [0.1, 1.14]}, "top_over_the_lowest_form_eV": {"r²SCAN": 2.21}}, {"hop": 5, "between_forms": ["F", "E"], "atoms_that_move_A": [["Ir", 2.46]], "Ir_at_the_top": {"height_A": 0.22, "neighbours_A": {"Si": [2.29], "Ir": [2.55, 2.55, 2.67, 2.75, 2.98, 2.99]}, "next_atom_beyond_those_A": 3.37, "Voronoi_volume_A3": 18.5, "Bader_charge_e": -0.47}, "top_over_its_two_ends_eV": {"r²SCAN": [1.02, 1.03]}, "top_over_the_lowest_form_eV": {"r²SCAN": 2.25}}], "lowest_route_along_[1-10]": {"hops_in_a_repeat": 4, "repeat_A": {"[1-10]": 2.72, "[22-1]": 0.0}, "highest_hop": 2, "migration_barrier_eV": {"r²SCAN": 1.19, "PBEsol": 1.28, "RPBE": 1.14}}, "lowest_route_along_[22-1]": {"hops_in_a_repeat": 24, "repeat_A": {"[1-10]": 0.0, "[22-1]": 11.54}, "highest_hop": 5, "migration_barrier_eV": {"r²SCAN": 2.25, "PBEsol": 2.36, "RPBE": 2.09}}}, {"defect": "Si as an interstitial, or on a site beside an interstitial Ir atom", "searched": {"PET-MAD": {"starts": 225, "forms": 88, "paths": 669}, "r²SCAN": {"forms": 14, "paths": 10, "further_tops_looked_at": 25}}, "forms": [{"form": "A", "Si": {"height_A": 0.73, "neighbours_A": {"Ir": [2.22, 2.26, 2.26, 2.38, 2.38, 2.6, 2.6, 2.66]}, "next_atom_beyond_those_A": 3.28, "Voronoi_volume_A3": 11.8, "from_the_nearest_Ir_site_A": 1.84, "Bader_charge_e": 2.02}, "over_the_lowest_form_eV": {"r²SCAN": 0.0}}, {"form": "B", "Si": {"height_A": 0.52, "neighbours_A": {"Ir": [2.2, 2.22, 2.3, 2.34, 2.47, 2.63, 2.71]}, "next_atom_beyond_those_A": 2.88, "Voronoi_volume_A3": 12.3, "from_the_nearest_Ir_site_A": 1.72, "Bader_charge_e": 2.04}, "over_the_lowest_form_eV": {"r²SCAN": 0.55}}, {"form": "C", "Si": {"height_A": 0.51, "neighbours_A": {"Ir": [2.2, 2.21, 2.3, 2.33, 2.49, 2.62, 2.72]}, "next_atom_beyond_those_A": 2.88, "Voronoi_volume_A3": 12.3, "from_the_nearest_Ir_site_A": 1.71, "Bader_charge_e": 2.04}, "over_the_lowest_form_eV": {"r²SCAN": 0.55}}, {"form": "D", "Si": {"height_A": 0.81, "neighbours_A": {"Ir": [2.24, 2.36, 2.36, 2.46, 2.46, 2.48]}, "next_atom_beyond_those_A": 2.78, "Voronoi_volume_A3": 12.5, "from_the_nearest_Ir_site_A": 0.76, "Bader_charge_e": 1.8}, "Ir_atom_farthest_off_a_site": {"height_A": 0.41, "neighbours_A": {"Si": [2.24], "Ir": [2.49, 2.49, 2.54, 2.54, 2.63, 2.64, 2.74, 3.03, 3.04]}, "next_atom_beyond_those_A": 3.47, "Voronoi_volume_A3": 13.4, "from_the_nearest_Ir_site_A": 1.5}, "Si_to_that_A": 2.24, "host_atoms_well_off_their_sites": 1, "over_the_lowest_form_eV": {"r²SCAN": 1.03}}, {"form": "E", "Si": {"height_A": 1.68, "neighbours_A": {"Ir": [2.4, 2.41, 2.45, 2.51, 2.6, 2.62, 2.67, 2.7, 2.85, 3.0]}, "next_atom_beyond_those_A": 3.17, "Voronoi_volume_A3": 13.4, "from_the_nearest_Ir_site_A": 0.44, "Bader_charge_e": 1.42}, "Ir_atom_farthest_off_a_site": {"height_A": 0.46, "neighbours_A": {"Ir": [2.43, 2.45, 2.46, 2.5, 2.5, 2.65, 2.65, 2.66]}, "next_atom_beyond_those_A": 3.13, "Voronoi_volume_A3": 13.7, "from_the_nearest_Ir_site_A": 1.59}, "Si_to_that_A": 4.7, "host_atoms_well_off_their_sites": 2, "over_the_lowest_form_eV": {"r²SCAN": 2.06}}], "lowest_form_over_the_lowest_state_of_Si_here_eV": {"r²SCAN": 0.68, "PBEsol": 0.74, "RPBE": 0.6}, "main_hops": [{"hop": 1, "between_forms": ["C", "B"], "atoms_that_move_A": [["Si", 2.21]], "Si_at_the_top": {"height_A": 0.22, "neighbours_A": {"Ir": [2.17, 2.25, 2.28, 2.32, 2.35]}, "next_atom_beyond_those_A": 3.1, "Voronoi_volume_A3": 13.4, "Bader_charge_e": 2.16}, "top_over_its_two_ends_eV": {"r²SCAN": [0.22, 0.22]}, "top_over_the_lowest_form_eV": {"r²SCAN": 0.77}}, {"hop": 2, "between_forms": ["D", "E"], "atoms_that_move_A": [["Si", 2.46], ["Ir", 2.1], ["Ir", 1.37], ["Ir", 1.34]], "Si_at_the_top": {"height_A": 0.69, "neighbours_A": {"Ir": [2.23, 2.23, 2.37, 2.39, 2.42, 2.44]}, "next_atom_beyond_those_A": 2.73, "Voronoi_volume_A3": 12.2, "Bader_charge_e": 1.97}, "top_over_its_two_ends_eV": {"r²SCAN": [2.1, 1.07]}, "top_over_the_lowest_form_eV": {"r²SCAN": 3.13}}], "lowest_route_along_[1-10]": {"hops_in_a_repeat": 2, "repeat_A": {"[1-10]": 2.72, "[22-1]": 0.0}, "highest_hop": 1, "migration_barrier_eV": {"r²SCAN": 0.77, "PBEsol": 1.05, "RPBE": 0.78}}, "lowest_route_along_[22-1]": {"hops_in_a_repeat": 11, "repeat_A": {"[1-10]": 2.72, "[22-1]": 11.53}, "highest_hop": 2, "migration_barrier_eV": {"r²SCAN": 3.13, "PBEsol": 3.42, "RPBE": 2.91}}}], "result": {"in the perfect crystal": {"carried_in_r²SCAN_by": "Si in place of Ir, with one Ir vacancy", "activation_energy_eV": {"r²SCAN": 3.21, "PBEsol": 3.6, "RPBE": 2.99}}, "along [1-10]": {"carried_in_r²SCAN_by": "Si as an interstitial, or on a site beside an interstitial Ir atom", "activation_energy_eV": {"r²SCAN": 1.45, "PBEsol": 1.78, "RPBE": 1.38}}, "along [22-1]": {"carried_in_r²SCAN_by": "Si in place of Ir, with one Ir vacancy", "activation_energy_eV": {"r²SCAN": 3.2, "PBEsol": 3.48, "RPBE": 2.98}}, "segregation_energy_eV_negative_if_bound": {"r²SCAN": -0.88, "PBEsol": -0.9, "RPBE": -0.86}, "easiest_top_over_the_lowest_state_in_the_perfect_crystal_eV": {"r²SCAN": 0.57, "PBEsol": 0.89, "RPBE": 0.52}, "easiest_direction_less_the_perfect_crystal_eV": {"r²SCAN": -1.76, "PBEsol": -1.82, "RPBE": -1.6}, "agreement": "The methods agree on the sign. In r²SCAN, PBEsol and RPBE the activation energy is lower along the boundary. They span 0.22 eV, or 12% of the largest.", "with_the_segregation_energy_counted": {"about": "That difference plus the segregation energy is the change in the activation energy of the flux of Si, while it's dilute and in equilibrium with the perfect crystal. A strongly bound one soon fills its sites, and then gains less.", "easiest_direction_less_the_perfect_crystal_eV": {"r²SCAN": -2.64, "PBEsol": -2.72, "RPBE": -2.46}, "agreement": "The methods agree on the sign. In r²SCAN, PBEsol and RPBE that flux has a lower activation energy along the boundary. They span 0.26 eV, or 10% of the largest."}, "log10_rates": {"about": "The common logarithm of (kT/h) exp(−E/kT), per second, with that activation energy as E. The prefactor is assumed, and entropies and correlation are left out, so it may be off by a few powers of ten.", "at_100_C": {"easiest direction": {"r²SCAN": -6.7, "PBEsol": -11.2, "RPBE": -5.7, "spread": 5.5}, "perfect crystal": {"r²SCAN": -30.5, "PBEsol": -35.7, "RPBE": -27.5, "spread": 8.2}}, "at_400_C": {"easiest direction": {"r²SCAN": 2.3, "PBEsol": -0.2, "RPBE": 2.8, "spread": 3.0}, "perfect crystal": {"r²SCAN": -10.9, "PBEsol": -13.8, "RPBE": -9.2, "spread": 4.6}}}}, "structures": {"of": "Si as an interstitial, or on a site beside an interstitial Ir atom, at the boundary, relaxed in r²SCAN", "cell_A": [[10.8752, 0.0, 0.0], [5.4376, 11.5349, 0.0], [0.0, 0.0, 23.2829]], "boundary_at_z_A": 11.64, "symbols": "Ir Ir Ir Ir Ir Ir Ir Ir Ir Ir Ir Ir Ir Ir Ir Ir Ir Ir Ir Ir Ir Ir Ir Ir Ir Ir Ir Ir Ir Ir Ir Ir Ir Ir Ir Ir Ir Ir Ir Ir Ir Ir Ir Ir Ir Ir Ir Ir Ir Ir Ir Ir Ir Ir Ir Ir Ir Ir Ir Ir Ir Ir Ir Ir Ir Ir Ir Ir Ir Ir Ir Ir Ir Ir Ir Ir Ir Ir Ir Ir Ir Ir Ir Ir Ir Ir Ir Ir Ir Ir Ir Ir Ir Ir Ir Ir Ir Ir Ir Ir Ir Ir Ir Ir Ir Ir Ir Ir Ir Ir Ir Ir Ir Ir Ir Ir Ir Ir Ir Ir Ir Ir Ir Ir Ir Ir Ir Ir Ir Ir Ir Ir Ir Ir Ir Ir Ir Ir Ir Ir Ir Ir Ir Ir Ir Ir Ir Ir Ir Ir Ir Ir Ir Ir Ir Ir Ir Ir Ir Ir Ir Ir Ir Ir Ir Ir Ir Ir Ir Ir Ir Ir Ir Ir Ir Ir Ir Ir Ir Ir Ir Ir Ir Ir Ir Ir Ir Ir Ir Ir Ir Ir Ir Ir Ir Ir Ir Ir Ir Ir Si", "lowest_form_A": [[2.04, 9.46, 0.51], [0.68, 4.57, 0.57], [0.68, 0.23, 0.78], [0.68, 7.23, 1.7], [2.04, 2.5, 1.78], [2.04, 4.4, 21.48], [0.68, 8.8, 21.66], [2.04, 1.82, 22.41], [2.04, 6.69, 22.83], [4.76, 9.46, 0.51], [3.4, 4.57, 0.57], [3.4, 0.23, 0.78], [3.4, 7.23, 1.7], [4.76, 2.5, 1.78], [4.76, 4.4, 21.48], [3.4, 8.8, 21.66], [4.76, 1.82, 22.41], [4.76, 6.69, 22.83], [7.48, 9.46, 0.51], [6.12, 4.57, 0.57], [6.12, 0.23, 0.78], [6.12, 7.23, 1.7], [7.48, 2.5, 1.78], [7.48, 4.4, 21.48], [6.12, 8.8, 21.66], [7.48, 1.82, 22.41], [7.48, 6.69, 22.83], [10.2, 9.46, 0.51], [8.84, 4.57, 0.57], [8.84, 0.23, 0.78], [8.84, 7.23, 1.7], [10.2, 2.5, 1.78], [10.2, 4.4, 21.48], [8.84, 8.8, 21.66], [10.2, 1.82, 22.41], [10.2, 6.69, 22.83], [0.68, 9.68, 2.71], [2.04, 5.18, 2.87], [0.68, 0.71, 3.37], [2.04, 7.75, 3.96], [0.68, 3.26, 4.17], [2.03, 10.36, 4.86], [0.68, 5.82, 5.2], [2.04, 1.36, 5.61], [0.68, 8.43, 6.2], [2.04, 3.88, 6.46], [0.68, 10.95, 7.12], [2.04, 6.51, 7.48], [0.68, 1.96, 7.87], [2.04, 9.04, 8.5], [0.68, 4.58, 8.64], [2.12, 0.01, 9.32], [0.68, 7.13, 9.82], [2.06, 2.73, 10.02], [0.68, 9.7, 10.77], [0.68, 4.89, 11.2], [0.68, 2.44, 12.32], [2.05, 6.98, 12.2], [2.04, 11.33, 12.4], [2.07, 4.41, 13.39], [0.68, 9.06, 13.45], [2.06, 1.86, 14.39], [0.68, 6.4, 14.54], [2.04, 10.84, 15.04], [0.68, 3.79, 15.62], [2.04, 8.29, 15.84], [0.68, 1.18, 16.56], [2.04, 5.72, 16.85], [0.68, 10.18, 17.28], [2.04, 3.11, 17.86], [0.68, 7.66, 18.11], [2.04, 0.58, 18.8], [0.68, 5.03, 19.13], [2.04, 9.59, 19.56], [0.68, 2.5, 20.17], [2.04, 6.96, 20.29], [0.68, 11.44, 21.09], [3.4, 9.68, 2.71], [4.76, 5.19, 2.88], [3.4, 0.71, 3.37], [4.76, 7.76, 3.96], [3.4, 3.26, 4.17], [4.76, 10.37, 4.86], [3.4, 5.83, 5.2], [4.76, 1.35, 5.61], [3.4, 8.43, 6.2], [4.76, 3.87, 6.45], [3.37, 10.96, 7.06], [4.76, 6.5, 7.47], [3.41, 1.94, 7.88], [4.75, 9.02, 8.5], [3.4, 4.57, 8.63], [4.77, 0.07, 9.43], [3.4, 7.11, 9.81], [4.76, 2.72, 10.02], [3.38, 9.66, 10.78], [3.41, 4.85, 11.18], [3.43, 2.15, 12.19], [4.77, 7.01, 12.18], [4.68, 11.26, 12.53], [4.76, 4.34, 13.36], [3.4, 9.02, 13.5], [4.76, 1.86, 14.38], [3.42, 6.4, 14.54], [4.76, 10.85, 15.09], [3.41, 3.79, 15.62], [4.76, 8.3, 15.86], [3.41, 1.18, 16.56], [4.76, 5.72, 16.86], [3.4, 10.19, 17.29], [4.76, 3.11, 17.86], [3.4, 7.66, 18.11], [4.76, 0.57, 18.8], [3.4, 5.03, 19.14], [4.75, 9.59, 19.56], [3.4, 2.5, 20.17], [4.76, 6.96, 20.28], [3.4, 11.44, 21.09], [6.12, 9.68, 2.71], [7.48, 5.18, 2.88], [6.12, 0.71, 3.37], [7.48, 7.76, 3.96], [6.12, 3.26, 4.17], [7.48, 10.37, 4.86], [6.12, 5.83, 5.2], [7.48, 1.35, 5.61], [6.12, 8.43, 6.2], [7.48, 3.87, 6.45], [6.12, 10.95, 7.09], [7.48, 6.5, 7.47], [6.12, 1.93, 7.91], [7.48, 9.02, 8.5], [6.12, 4.56, 8.63], [7.48, 0.07, 9.43], [6.12, 7.09, 9.79], [7.48, 2.72, 10.02], [6.12, 9.6, 10.8], [6.12, 4.85, 11.19], [6.12, 2.09, 12.17], [7.47, 7.02, 12.18], [7.56, 11.26, 12.53], [7.48, 4.34, 13.36], [6.12, 9.02, 13.52], [7.47, 1.86, 14.38], [6.12, 6.38, 14.53], [7.48, 10.85, 15.09], [6.12, 3.79, 15.62], [7.47, 8.3, 15.86], [6.12, 1.17, 16.56], [7.48, 5.72, 16.85], [6.12, 10.19, 17.3], [7.47, 3.11, 17.86], [6.12, 7.66, 18.12], [7.48, 0.57, 18.8], [6.12, 5.03, 19.14], [7.48, 9.59, 19.56], [6.12, 2.5, 20.17], [7.48, 6.96, 20.28], [6.12, 11.44, 21.1], [8.84, 9.68, 2.71], [10.2, 5.18, 2.88], [8.84, 0.71, 3.37], [10.2, 7.75, 3.96], [8.84, 3.26, 4.17], [10.21, 10.36, 4.86], [8.84, 5.83, 5.2], [10.2, 1.36, 5.61], [8.84, 8.43, 6.2], [10.2, 3.88, 6.46], [8.87, 10.96, 7.06], [10.2, 6.51, 7.48], [8.82, 1.94, 7.88], [10.2, 9.04, 8.5], [8.84, 4.57, 8.63], [10.12, 0.01, 9.32], [8.84, 7.11, 9.81], [10.18, 2.73, 10.02], [8.86, 9.65, 10.78], [8.83, 4.85, 11.18], [8.81, 2.15, 12.19], [10.19, 6.98, 12.2], [10.2, 11.33, 12.4], [10.16, 4.41, 13.39], [8.84, 9.02, 13.5], [10.18, 1.86, 14.39], [8.82, 6.41, 14.54], [10.2, 10.84, 15.04], [8.83, 3.79, 15.62], [10.2, 8.29, 15.84], [8.83, 1.18, 16.56], [10.2, 5.72, 16.85], [8.84, 10.19, 17.29], [10.19, 3.11, 17.86], [8.84, 7.66, 18.11], [10.2, 0.58, 18.8], [8.83, 5.03, 19.14], [10.2, 9.59, 19.56], [8.84, 2.5, 20.17], [10.2, 6.96, 20.29], [8.84, 11.44, 21.09], [0.68, 0.72, 10.91]], "top_of_the_easiest_route_A": [[2.04, 9.46, 0.51], [0.68, 4.57, 0.57], [0.68, 0.23, 0.78], [0.68, 7.23, 1.7], [2.04, 2.5, 1.78], [2.04, 4.4, 21.48], [0.68, 8.8, 21.66], [2.04, 1.82, 22.41], [2.04, 6.69, 22.83], [4.76, 9.46, 0.51], [3.4, 4.57, 0.57], [3.4, 0.23, 0.78], [3.4, 7.23, 1.7], [4.76, 2.5, 1.78], [4.76, 4.4, 21.48], [3.4, 8.8, 21.66], [4.76, 1.82, 22.41], [4.76, 6.69, 22.83], [7.48, 9.46, 0.51], [6.12, 4.57, 0.57], [6.12, 0.23, 0.78], [6.12, 7.23, 1.7], [7.48, 2.5, 1.78], [7.48, 4.4, 21.48], [6.12, 8.8, 21.66], [7.48, 1.82, 22.41], [7.48, 6.69, 22.83], [10.2, 9.46, 0.51], [8.84, 4.57, 0.57], [8.84, 0.23, 0.78], [8.84, 7.23, 1.7], [10.2, 2.5, 1.78], [10.2, 4.4, 21.48], [8.84, 8.8, 21.66], [10.2, 1.82, 22.41], [10.2, 6.69, 22.83], [0.68, 9.7, 2.71], [2.04, 5.2, 2.87], [0.68, 0.72, 3.37], [2.04, 7.79, 3.95], [0.68, 3.28, 4.15], [2.04, 10.39, 4.87], [0.68, 5.87, 5.18], [2.04, 1.38, 5.58], [0.68, 8.46, 6.21], [2.04, 3.92, 6.41], [0.68, 10.99, 7.09], [2.04, 6.52, 7.45], [0.68, 1.96, 7.86], [2.03, 9.08, 8.52], [0.68, 4.54, 8.59], [2.03, 0.13, 9.37], [0.67, 6.95, 9.65], [2.04, 2.72, 9.99], [0.68, 4.74, 11.18], [0.68, 2.13, 12.16], [2.15, 6.78, 12.32], [2.15, 11.39, 12.6], [2.04, 4.26, 13.37], [0.68, 9.02, 13.66], [2.04, 1.81, 14.38], [0.68, 6.3, 14.59], [2.05, 10.81, 15.09], [0.68, 3.75, 15.62], [2.05, 8.25, 15.87], [0.68, 1.14, 16.55], [2.04, 5.68, 16.88], [0.68, 10.16, 17.31], [2.04, 3.09, 17.87], [0.68, 7.63, 18.12], [2.04, 0.56, 18.8], [0.68, 5.01, 19.15], [2.04, 9.58, 19.56], [0.68, 2.49, 20.17], [2.04, 6.95, 20.29], [0.68, 11.43, 21.1], [3.4, 9.7, 2.7], [4.76, 5.2, 2.87], [3.4, 0.72, 3.37], [4.76, 7.79, 3.96], [3.4, 3.28, 4.15], [4.76, 10.38, 4.86], [3.4, 5.86, 5.18], [4.76, 1.39, 5.58], [3.4, 8.46, 6.21], [4.75, 3.92, 6.43], [3.42, 10.99, 7.09], [4.75, 6.54, 7.5], [3.38, 2.02, 7.83], [4.75, 9.06, 8.52], [3.4, 4.59, 8.62], [4.69, 0.21, 9.22], [3.4, 7.17, 9.86], [4.76, 2.73, 9.99], [3.37, 9.84, 10.76], [3.41, 4.8, 11.17], [3.4, 2.16, 12.16], [4.78, 6.94, 12.22], [4.78, 11.34, 12.46], [4.77, 4.3, 13.36], [3.41, 9.04, 13.42], [4.76, 1.84, 14.39], [3.41, 6.32, 14.58], [4.77, 10.8, 15.04], [3.4, 3.75, 15.62], [4.76, 8.25, 15.85], [3.4, 1.15, 16.56], [4.76, 5.68, 16.88], [3.4, 10.16, 17.29], [4.76, 3.09, 17.87], [3.4, 7.63, 18.12], [4.76, 0.56, 18.8], [3.4, 5.01, 19.15], [4.76, 9.57, 19.56], [3.4, 2.49, 20.17], [4.76, 6.95, 20.29], [3.4, 11.43, 21.1], [6.12, 9.7, 2.7], [7.47, 5.2, 2.87], [6.12, 0.72, 3.37], [7.48, 7.79, 3.96], [6.12, 3.29, 4.16], [7.47, 10.38, 4.86], [6.12, 5.86, 5.2], [7.48, 1.39, 5.58], [6.12, 8.45, 6.21], [7.48, 3.92, 6.43], [6.12, 10.97, 7.1], [7.48, 6.54, 7.49], [6.12, 2.01, 7.83], [7.48, 9.06, 8.52], [6.12, 4.6, 8.62], [7.54, 0.21, 9.23], [6.12, 7.17, 9.87], [7.47, 2.73, 9.99], [6.12, 9.79, 10.75], [6.12, 4.83, 11.18], [6.12, 2.13, 12.16], [7.47, 6.94, 12.23], [7.45, 11.34, 12.46], [7.47, 4.3, 13.36], [6.12, 9.01, 13.42], [7.48, 1.84, 14.39], [6.12, 6.34, 14.55], [7.47, 10.79, 15.05], [6.12, 3.77, 15.62], [7.48, 8.25, 15.85], [6.12, 1.16, 16.56], [7.48, 5.68, 16.87], [6.12, 10.15, 17.28], [7.48, 3.09, 17.87], [6.12, 7.63, 18.12], [7.48, 0.56, 18.8], [6.12, 5.0, 19.16], [7.48, 9.57, 19.56], [6.12, 2.48, 20.17], [7.47, 6.95, 20.29], [6.12, 11.43, 21.09], [8.83, 9.7, 2.7], [10.19, 5.2, 2.87], [8.83, 0.72, 3.37], [10.2, 7.79, 3.95], [8.84, 3.28, 4.15], [10.19, 10.39, 4.87], [8.83, 5.86, 5.18], [10.2, 1.38, 5.59], [8.84, 8.46, 6.21], [10.2, 3.92, 6.41], [8.81, 10.99, 7.08], [10.19, 6.52, 7.45], [8.86, 2.02, 7.83], [10.2, 9.08, 8.52], [8.84, 4.59, 8.62], [10.2, 0.13, 9.37], [8.83, 7.17, 9.86], [10.19, 2.72, 9.99], [8.86, 9.84, 10.76], [8.83, 4.81, 11.18], [8.84, 2.16, 12.16], [10.12, 6.81, 12.3], [10.08, 11.39, 12.6], [10.2, 4.27, 13.37], [8.83, 9.04, 13.41], [10.2, 1.81, 14.38], [8.83, 6.33, 14.57], [10.18, 10.81, 15.09], [8.84, 3.75, 15.62], [10.19, 8.25, 15.87], [8.84, 1.16, 16.56], [10.2, 5.68, 16.88], [8.83, 10.16, 17.29], [10.2, 3.09, 17.87], [8.83, 7.63, 18.12], [10.2, 0.56, 18.8], [8.84, 5.01, 19.15], [10.19, 9.58, 19.56], [8.84, 2.49, 20.17], [10.19, 6.95, 20.29], [8.84, 11.43, 21.1], [0.68, 10.42, 10.81], [0.74, 8.34, 11.42]]}, "run_times": ["search for forms and paths on the learned potential PET-MAD, 25 runs (107 to 201 atoms): 2 to 2,129 s each on 8 vCPUs (AMD EPYC, Intel Xeon).", "search for forms and paths on the learned potential PET-MAD, 2 runs (199 to 201 atoms): 8,820 to 12,813 s each on 16 vCPUs (AMD EPYC).", "force constants on the learned potential PET-MAD, from which DFT's optimiser starts, 26 runs (199 to 201 atoms): 68 to 339 s each on 8 vCPUs (AMD EPYC, Intel Xeon).", "r²SCAN relaxations of forms, paths and saddles in the DFT code, 36 runs (199 to 201 atoms): 17 to 206 s each on one H100.", "r²SCAN single point, with a search for lower electronic states, in the DFT code, 21 runs (108 to 201 atoms): 43 to 86 s each on one H100.", "PBEsol stresses of the perfect crystal, for its lattice, in the DFT code (1 atoms): 5 s on 16 vCPUs (AMD EPYC).", "PBEsol single point, with a search for lower electronic states, in the DFT code, 8 runs (199 to 201 atoms): 29 to 35 s each on one H100.", "RPBE stresses of the perfect crystal, for its lattice, in the DFT code (1 atoms): 5 s on 16 vCPUs (AMD EPYC).", "RPBE single point, with a search for lower electronic states, in the DFT code, 8 runs (199 to 201 atoms): 30 to 43 s each on one H100.", "r²SCAN single point, with a search for lower electronic states, in the DFT code, 2 runs (108 to 200 atoms): 49 to 76 s each on one H200.", "PBEsol single point, with a search for lower electronic states, in the DFT code (200 atoms): 31 s on one H200.", "RPBE single point, with a search for lower electronic states, in the DFT code (200 atoms): 30 s on one H200.", "r²SCAN relaxations of forms, paths and saddles in the DFT code, 5 runs (107 to 108 atoms): 547 to 1,290 s each on 8 vCPUs (AMD EPYC, Intel Xeon).", "PBEsol single point, with a search for lower electronic states, in the DFT code, 4 runs (107 to 108 atoms): 218 to 310 s each on 8 vCPUs (AMD EPYC, AMD EPYC 9755, Intel Xeon, Intel Xeon 6975P-C).", "RPBE single point, with a search for lower electronic states, in the DFT code, 4 runs (107 to 108 atoms): 169 to 258 s each on 8 vCPUs (AMD EPYC, AMD EPYC 9755).", "r²SCAN single point, with a search for lower electronic states, in the DFT code, 4 runs (107 atoms): 375 to 404 s each on 16 vCPUs (AMD EPYC)."]}